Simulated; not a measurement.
{"formula": "SmTb(PO4)2", "space_group": "I-4m2", "property": "band gap", "method": {"name": "HSE06, without phonons or spin–orbit coupling", "program": "our DFT code"}, "notes": ["HSE06's band edges were sought on its k-mesh, at points where the ground state's bands lie at or near their edges, and where its own levels pointed to a narrower gap. So a place that symmetry doesn't fix is usually taken from those bands, and is only rough.", "Real 4f levels can lie within the gap, and absorb light below it.", "Coordinates of k are in the reciprocal axes of the conventional cell.", "The remaining notes are on the crystal's structure and ground state.", "Sm and Tb are calculated as trivalent, with their 4f electrons held in the core, so those moments and levels are left out. Their PAW files are pslibrary's, regenerated with an added f projector that was set by agreement with VASP."], "values": {"band_gap_eV": 7.72, "gap_type": "indirect", "valence_top_at": "Γ", "conduction_bottom_at": "near k = (0.33, 0.33, 0)", "least_direct_gap_eV": 7.87, "least_direct_gap_at": "Γ"}, "structure": {"cell": {"a": 6.981, "c": 6.089}, "sites": [["Sm", "2a", 0, 0, 0], ["Tb", "2c", 0, 0.5, 0.25], ["P", "2b", 0, 0, 0.5], ["P", "2d", 0, 0.5, 0.75], ["O", "8i", 0.1746, 0, 0.6556], ["O", "8i", 0.3279, 0, 0.0915]], "relaxed_in": "r²SCAN", "starting_structure": "a guess, made by putting other elements into another crystal's structure, and relaxing or resizing it with learned potentials"}, "ground_state": {"method": "r²SCAN", "program": "our DFT code", "energy_above_hull_meV_per_atom": 2, "band_gap_eV": 6.53, "magnetic_order_without_4f_moments": "none"}, "notes_on_the_results": {"notes": ["The remaining notes are on the crystal's structure and ground state.", "Sm's empty 4f level may really lie below the conduction band, and narrow the gap. Tb's filled 4f level can really lie above the anions' bands, and narrow the gap greatly. Tb₂O₃'s measured optical gap is 3.8 eV (quoted by Gillen et al., arXiv:1208.0503), while in our test HSE06 gave 5.1 with Tb's 4f shell frozen."], "on_the_method": {"known_error": "In our tests on 19 crystals other than halides to which it gave over 6 eV, HSE06 missed the measured gap, mostly an edge of absorption, by 0.65 eV on average, and was usually too narrow."}}, "run_times": {"this_property": ["Our DFT code, HSE06 single point with band energies (12 atoms, 32 k-points, bands at 3 k-points): 27 s on 16 vCPUs (Intel Xeon)."]}}